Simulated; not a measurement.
{"formula": "SrC2O2N2", "space_group": "R3c", "property": "point defect", "of": {"defect": "N on O's site", "site": ["O", "18b", 0.141, 0.4278, 0.8132]}, "method": {"name": "r²SCAN supercell at one k-point, searched from several starting structures in PBEsol, relaxed in VASP, given its energies by single points in our DFT code, corrected for its size, and set against HSE06's band edges", "program": "VASP 6.6.1 for the supercells' structures, with our DFT code for their energies, our DFT code for the band edges and the permittivity, and pydefect 0.10.1 for the correction", "known_error": "This sort of defect wasn't checked systematically, but donors' levels deeper than 0.1 eV were 0.4 eV from measured ones on average, and anion vacancies' 0.6 eV; formation energies were 0.5 eV off for Schottky and Frenkel pairs, nearly all in halides, and a like calculation of neutral oxygen vacancies was 0.8 eV off. All those tests but the oxygen vacancies' had VASP's energies for the supercells, and not our DFT code's. The cells weren't relaxed again in our DFT code, which would usually change the energies only slightly. A capture's relaxation and emission peak are more sensitive to that."}, "notes": ["Charges from +1 to −1 were calculated, in a supercell of 84 atoms whose images lie 10.8 Å apart. There, at one mean-value k-point, away from Γ, VASP relaxed eleven defect structures with PBEsol, and then, with r²SCAN, the best at each charge that the defect held. A relaxation stops, often at its first step in the second functional, once it is predicted to gain under 4 meV more in the first or 8 meV in the second, and that gain is counted. One that runs out of steps may have up to 50 meV left. The size correction (after Kumagai and Oba) uses a static permittivity of 8.8 to 8.9 by axis. Of two sites it is on the one that is lowest at a charge of −1, by 0.16 eV in PBEsol. Its other charges were started only there, and on another site its levels may differ.", "The remaining notes are on the crystal's structure and ground state.", "The gap in r²SCAN is typically 20 to 30% too narrow, by our tests."], "caution": "Some of these results are doubtful; see the notes after them.", "values": {"host_band_gap_eV": 5.38, "stable_charges": [1, 0, -1], "transition_levels": [{"charges": "+1/0", "above_valence_band_eV": null, "below_conduction_band_eV": null}, {"charges": "0/-1", "above_valence_band_eV": 2.4, "below_conduction_band_eV": 2.98}], "formation_energy_with_fermi_level_at_valence_band_top_eV": {"+1": null, "0": 1.74, "-1": 4.14}, "formation_energy_with_fermi_level_in_mid_gap_eV": 1.45, "growth_for_these_energies": {"chemical_potentials_from_elements_at_0_K_eV": {"N": -0.04, "O": -2.82}, "in_equilibrium_with": ["elemental C", "solid SrCN₂ from the Materials Project", "solid SrCO₃ from the Materials Project"]}, "unpaired_electrons": {"+1": null, "0": 1, "-1": 0}, "capture_of_a_carrier": {"charge_before": 0, "captures": "electron", "zero_phonon_line_eV": 2.98, "relaxation_energy_eV": 1.19, "mean_phonon_energy_meV": 94, "huang_rhys_factor": null, "classical_barrier_to_nonradiative_capture_eV": 0.67, "emission_peak_if_radiative_eV": 1.78, "emission_width_at_300_K_eV": 0.81}}, "structure": {"cell": {"a": 11.914, "c": 12.56}, "sites": [["Sr", "18b", 0.0049, 0.3573, 0], ["C", "18b", 0.1204, 0.022, 0.1416], ["C", "18b", 0.1263, 0.0423, 0.8811], ["O", "18b", 0.141, 0.4278, 0.8132], ["O", "18b", 0.1704, 0.4175, 0.5421], ["N", "18b", 0.023, 0.1247, 0.6405], ["N", "18b", 0.0442, 0.1306, 0.3827]], "relaxed_in": "r²SCAN", "starting_structure": "a measured one from the Crystallography Open Database"}, "ground_state": {"method": "r²SCAN", "program": "our DFT code", "energy_above_hull_meV_per_atom": 0, "magnetic_order": "none"}, "notes_on_the_results": {"notes": ["Aligned by the mean electrostatic potential, HSE06's valence-band top lies 0.54 eV below r²SCAN's, and its conduction-band bottom 0.39 eV above r²SCAN's, whose gap is 4.45 eV with the supercell's settings. Unless it is said below, a deep level stays put while those edges move, so its depth changes by that edge's shift.", "The formation energies and levels are from single points in our DFT code with r²SCAN, at the same k-point, on the structures that VASP relaxed: the perfect cell's and the defect's at charges of +1, 0 and −1. The elements' energies are our DFT code's too, as the chemical potentials are. The structures, the spins, the orbitals that decide which states count and the relaxation that follows a capture are VASP's. So are r²SCAN's own gap and band edges above, and the energy by which the perfect crystal traps a carrier, which therefore compares only roughly with the energies here.", "At a charge of −1, it has 1 C at 1.30 Å, where O had 1 C at 1.29 Å. At a charge of 0, with one unpaired electron and 81% of the atoms' spin on one N, it has 1 C at 1.32 Å, where O had 1 C at 1.29 Å. At a charge of +1, with two unpaired electrons and 53% of the atoms' spin on one N, it has 1 C at 1.33 Å, where O had 1 C at 1.29 Å.", "By these energies the crystal can't form from N₂ and O₂ at 1000 K and 1 bar (−1.03 eV for N and −1.10 eV for O), so the growth that needs the least of those gases is taken, whether or not it is the best.", "At a charge of 0 the defect can capture an electron from the conduction-band bottom, which frees 2.98 eV. The atoms then move, by 3.8 amu^½ Å in mass-weighted distance, and give 1.19 eV to phonons, so the emission peaks at 1.78 eV. Of that relaxation, 0.43 eV is the correction for the cell's size, mostly for the ions' polarisation beyond it. The motion and its forces are only those within the cell. By the forces that set off that motion, the phonons' mean energy is 94 meV, and so the Huang–Rhys factor is 13. That makes the band 0.79 eV wide at half its height in the cold, and 0.81 eV at 300 K. The two states' parabolas cross 0.67 eV up, which is the classical barrier to capture without light. Any error in HSE06's gap passes into these energies. Stiff modes rule the phonons' mean energy, and far softer ones the atoms' motion, so that Huang–Rhys factor can't be trusted. The electron is taken from its band's edge, though by this method it first traps itself in this crystal, by 0.60 eV, which would lower the zero-phonon line by as much. In our tests in GaN, this method's emission peaks were 0.15 to 0.9 eV too low.", "At a charge of +1 at least one starting structure didn't settle, or rearranged the whole cell, and is left out.", "With the Fermi level less than 1.24 eV below the conduction-band bottom its energy is below zero, so it would form until it had pushed the Fermi level back.", "By this method, the last hole at a charge of +1 is bound hardly more deeply, if at all, than one that traps itself in the perfect crystal, which gains 0.55 eV with its self-interaction avoided. So it may belong or pass to the host, and that charge may not be stable. Each charge's spin was chosen at a k-point that splits degenerate levels, and in PBEsol unless another came close there, so a higher one may be the true one. Only the nearest neighbours are listed, so longer bonds may be left out. HSE06 often makes so wide a gap too narrow, by a few tenths of an eV or, in the widest, by over 2 eV, so levels may lie further from one edge or both than is given, and one just inside the true gap may be missed. The edges' error also passes into the formation energies of charged states, and of those with a shallow or localised carrier.", "With two or more holes, this defect may have a lower structure than the search found, since the atoms around it can then bond or move in more ways than were tried. So the values that this is likeliest to change aren't given, and the others are for the structures that were found."]}, "run_times": {"this_property": ["Our DFT code, r²SCAN single point (42 atoms, 3×3×3 k-mesh): 23 s on 4 vCPUs (Intel Xeon 6975P-C).", "Our DFT code, HSE06 single point with band energies (42 atoms, 3×3×3 k-mesh, bands at 1 k-point): 2.4 min on 16 vCPUs (AMD EPYC).", "Our DFT code, r²SCAN single point with band energies (42 atoms, 54 k-points, bands at 4 k-points): 15 s on 16 vCPUs (AMD EPYC).", "Our DFT code, r²SCAN DFPT Γ-point phonons, permittivity and Born charges with their ground state (42 atoms, 3×3×3 k-mesh, further k-points of its own for the field's response): 3.0 min on 16 vCPUs (AMD EPYC).", "pydefect, finite-size charge corrections, 12 runs: 2 to 3 s each on 4 vCPUs, summing to 27 s.", "Our DFT code, r²SCAN single point, 4 runs (84 atoms, 1 k-point): from 58 s to 2.1 min (spin-polarised, charged cell) on 4 vCPUs (Intel Xeon), summing to 5.8 min.", "Its runs, timed or not, include those on the perfect crystal, and any on an element, but not those behind its hull of competing phases."]}}